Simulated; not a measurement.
{"formula": "HfSi", "space_group": "Pnma", "property": "relaxed structure and ground state", "method": {"name": "PBE+D3", "program": "dft", "in_general": "The crystal is relaxed with density functional theory in a plane-wave PAW code, using PBE+D3, with spin. That is PBE, a GGA functional, with the D3(BJ) correction for dispersion forces. DFT starts from a learned potential's guess (PET-MAD or PET-OMat) where that lies near the starting structure, and from the starting structure too where the guess goes far. A few collinear magnetic orders are tried wherever a moment survives, and the relaxation keeps the starting symmetry unless such an order lowers it. All this is at 0 K, for perfectly ordered crystals, without zero-point energy, spin–orbit coupling or a Hubbard U."}, "values": {"volume_Å3_per_atom": 16.65, "density_g_per_cm3": 10.3, "formation_energy_eV_per_atom": -0.909, "band_gap_eV": 0.0, "magnetic_order": "none"}, "structure": {"cell": {"a": 6.825, "b": 3.75, "c": 5.203}, "sites": [["Hf", "4c", 0.1751, 0.25, 0.1257], ["Si", "4c", 0.0434, 0.25, 0.6397]], "relaxed_in": "PBE+D3", "starting_structure": "a measured one from the Crystallography Open Database", "before_relaxation": {"space_group": "Pnma", "cell": {"a": 6.889, "b": 3.772, "c": 5.223}, "sites": [["Hf", "4c", 0.178, 0.25, 0.124], ["Si", "4c", 0.04, 0.25, 0.63]]}}, "measured": ["Measured at an unlisted temperature: a = 6.889 Å, b = 3.772 Å and c = 5.223 Å (Russian Metallurgy, page 128, 1969; COD 1538648). The relaxed volume is 1.9% smaller. In the measured cell, the relaxed fractional coordinates put every atom within 0.06 Å of its measured place."], "notes_on_the_results": {"notes": ["Relaxed HfSi: space group Pnma, 8 atoms in the primitive cell, 16.65 Å³ per atom, 10.30 g/cm³", "Neighbours: Hf has 7 Si at 2.68 to 2.87 Å and 10 Hf at 3.31 to 3.75 Å. Si has 2 Si at 2.45 Å and 7 Hf at 2.68 to 2.87 Å.", "Formation energy: −0.909 eV per atom, from hcp Hf (space group P6_3/mmc) and Si (space group Fd-3m).", "Magnetism: no moments. No lower state came from starting with parallel spins.", "Band gap (PBE+D3): none, as the valence and conduction bands overlap, by at least 0.61 eV. The density of states at the Fermi level, averaged over about 0.1 eV, is 0.20 per eV per atom."]}, "run_times": {"this_calculation": ["PBE+D3 single point, 5 runs (8 atoms): from 8 s (240 k-points, light settings) to 23 s (660 k-points) on 4 vCPUs (Intel Xeon), summing to 76 s.", "PBE+D3 relaxation (8 atoms, 280 k-points, 6 steps): 19 s on 4 vCPUs (Intel Xeon).", "PBE+D3 relaxation (8 atoms, 660 k-points, 4 steps): 13 s on 16 vCPUs (Intel Xeon).", "PBE+D3 single point with band energies, 3 runs (8 atoms, 360 k-points): from 12 s (bands at 45 k-points) to 32 s (bands at 290 k-points) on 4 vCPUs (Intel Xeon), summing to 58 s.", "PBE+D3 single point with band energies (8 atoms, 360 k-points, bands at 915 k-points): 15 s on 16 vCPUs (AMD EPYC).", "s-dftd3, D3 dispersion energies at several volumes (8 atoms): 1 s on 4 vCPUs (Intel Xeon).", "Together these used 18 vCPU-minutes."]}}